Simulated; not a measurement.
{"formula": "CaSn2Cl6", "space_group": "P2_1/c", "property": "electric field gradients and quadrupole couplings", "method": {"name": "r²SCAN+rVV10", "program": "dft", "known_error": "In our tests on 74 crystals, 83 quadrupole couplings of various elements lay typically 10% from the measured ones, and within 25% four times in five, though small ones can be far off."}, "notes": ["The gradients are for atoms at rest. Vzz is the tensor's principal value of largest size. A coupling is the size of eQVzz/h, for the isotope's tabulated quadrupole moment Q (Stone, IAEA, INDC(NDS)-0833, 2021). A site's number counts its element's sites in the structure's order.", "Spin–orbit coupling is left out, which can move the gradients at and beside Sn. In our tests it moved some heavy elements' by next to nothing, and Bi's in Bi₂Se₃ by over half.", "The remaining notes are on the crystal's structure and ground state.", "The gap of a halide in r²SCAN+rVV10 is typically 25 to 35% too narrow, by our tests."], "caution": "The crystal's structure or ground state is in some doubt; see the notes after the results.", "structure": {"cell": {"a": 7.342, "b": 5.192, "c": 14.561, "beta": 119.32}, "sites": [["Ca", "2a", 0, 0, 0], ["Sn", "4e", 0.3271, -0.0781, 0.8307], ["Cl", "4e", 0.0941, 0.2624, 0.8646], ["Cl", "4e", 0.28, 0.2472, 0.1813], ["Cl", "4e", 0.3679, 0.7382, 0.544]], "relaxed_in": "r²SCAN+rVV10", "starting_structure": "a calculated one from the Alexandria database"}, "values": {"sites": {"Ca": {"Vzz_1e21_V_per_m2": 2.36, "asymmetry": 0.28, "isotope": "43Ca", "quadrupole_coupling_size_MHz": 2.33, "highest_NQR_line_MHz": 0.496}, "Sn": {"Vzz_1e21_V_per_m2": -8.82, "asymmetry": 0.12}, "Cl1": {"Vzz_1e21_V_per_m2": 7.86, "asymmetry": 0.58, "Vzz_axis": "towards a neighbouring Sn", "isotope": "35Cl", "quadrupole_coupling_size_MHz": 15.5, "highest_NQR_line_MHz": 8.19}, "Cl2": {"Vzz_1e21_V_per_m2": 9.33, "asymmetry": 0.62, "Vzz_axis": "towards a neighbouring Sn", "isotope": "35Cl", "quadrupole_coupling_size_MHz": 18.4, "highest_NQR_line_MHz": 9.79}, "Cl3": {"Vzz_1e21_V_per_m2": 7.31, "asymmetry": 0.26, "Vzz_axis": "towards a neighbouring Sn", "isotope": "35Cl", "quadrupole_coupling_size_MHz": 14.4, "highest_NQR_line_MHz": 7.3}}}, "ground_state": {"method": "r²SCAN+rVV10", "program": "dft", "energy_above_hull_meV_per_atom": 22, "magnetic_order": "none"}, "notes_on_the_results": {"notes": ["By Löwdin's projections, Cl1's p orbital along the axis of Vzz holds 1.72 electrons, and the two across it 1.88 each on average; Cl2's p orbital along the axis of Vzz holds 1.71 electrons, and the two across it 1.89 each on average; Cl3's p orbital along the axis of Vzz holds 1.72 electrons, and the two across it 1.87 each on average. These counts move charge from anions to cations, so they compare only between sites with like neighbours, and to about 0.03 electron. In our tests an imbalance of under 0.2 electron followed the gradient poorly.", "The remaining notes are on the crystal's structure and ground state.", "The crystal's relaxation moved far from the starting structure."]}, "run_times": {"this_property": ["r²SCAN+rVV10 single point with electric field gradients (18 atoms, 80 k-points): 8 s on 16 vCPUs (AMD EPYC).", "r²SCAN+rVV10 single point (18 atoms, 80 k-points): 23 s on 16 vCPUs (Intel Xeon).", "Together these used 8.3 vCPU-minutes."]}}